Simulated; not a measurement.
{"formula": "K3TbY2S6", "space_group": "C2/m", "property": "Bader charges", "method": {"name": "r²SCAN+rVV10, with Bader's analysis of the density", "program": "our DFT code", "known_error": "In our tests on ten compounds of lanthanides with 4f in the core, our DFT code's charge on the lanthanide was 0.03 to 0.08 e higher than VASP's, and no other element's differed by more."}, "notes": ["A Bader charge is not an oxidation state: in a salt it's usually smaller, and in an alloy it also counts how the atoms share the space.", "Our own script averages the atoms' charges, and gives any maximum of the density on a bond between two like atoms of a non-metal or metalloid to those atoms.", "The remaining notes are on the crystal's structure and ground state.", "Tb is calculated as trivalent, with its 4f electrons held in the core, so their moment and levels are left out. Its PAW file is pslibrary's, regenerated with an added f projector that was set by agreement with VASP.", "The gap in r²SCAN+rVV10 is usually too narrow, but the 4f levels that are left out, above all Pr's and Tb's, can really lie inside a wide gap, and make the real one narrower still."], "structure": {"cell": {"a": 6.978, "b": 12.089, "c": 7.631, "beta": 107.75}, "sites": [["K", "2a", 0, 0, 0], ["K", "4g", 0, 0.3335, 0], ["Tb", "2d", 0, 0.5, 0.5], ["Y", "4h", 0, 0.1667, 0.5], ["S", "4i", 0.2341, 0, 0.7046], ["S", "8j", 0.2353, 0.3329, 0.7047]], "relaxed_in": "r²SCAN+rVV10", "starting_structure": "a calculated one from the Alexandria database"}, "values": {"mean_charges_e": {"K": 0.8, "Tb": 1.96, "Y": 2.04, "S": -1.41}, "mean_basin_volumes_Å3": {"K": 20.6, "Tb": 16.2, "Y": 14.5, "S": 33.2}}, "ground_state": {"method": "r²SCAN+rVV10", "program": "our DFT code", "energy_above_hull_meV_per_atom": 0, "magnetic_order_without_4f_moments": "none"}, "run_times": {"this_property": ["Our DFT code, r²SCAN+rVV10 single point with Bader charges (12 atoms, 135 k-points): 16 s on 16 vCPUs (Intel Xeon)."]}}